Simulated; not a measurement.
{"formula": "KC3O5N4H", "space_group": "P-1", "property": "band gap", "method": {"name": "HSE06, without phonons or spin–orbit coupling, but for the values that name the coupling", "program": "dft", "known_error": "In our tests on 150 semiconductors to which it gave 1 to 4 eV, HSE06 missed the measured gap by 0.3 eV on average, and was up to about 1 eV too narrow in ionic ones."}, "notes": ["Coordinates of k are in the reciprocal axes of the conventional cell."], "values": {"band_gap_eV": 3.84, "gap_type": "direct", "valence_top_at": "zone-boundary point k = (0, 0.5, 0.5)", "conduction_bottom_at": "zone-boundary point k = (0, 0.5, 0.5)", "least_direct_gap_eV": 3.84, "band_gap_with_spin_orbit_eV": 3.84}, "structure": {"cell": {"a": 6.815, "b": 7.218, "c": 7.836, "alpha": 85.09, "beta": 82.54, "gamma": 65.01}, "sites": [["K", "2i", 0.1909, 0.1642, 0.4354], ["C", "2i", 0.2376, 0.1319, 0.902], ["C", "2i", 0.3903, 0.3282, 0.8403], ["C", "2i", 0.4876, 0.4552, 0.7418], ["O", "2i", 0.1611, 0.7176, 0.7737], ["O", "2i", 0.1991, 0.5404, 0.4042], ["O", "2i", 0.1983, 0.8244, 0.2863], ["O", "2i", 0.2804, 0.1776, 0.0501], ["O", "2i", 0.4222, 0.7771, 0.6247], ["N", "2i", 0.301, 0.2183, 0.7681], ["N", "2i", 0.2961, 0.6356, 0.3193], ["N", "2i", 0.3556, 0.6583, 0.7106], ["N", "2i", 0.3835, 0.3098, 0.0079], ["H", "2i", 0.1588, 0.0292, 0.9064]], "relaxed_in": "r²SCAN", "starting_structure": "a measured one from the Crystallography Open Database"}, "ground_state": {"method": "r²SCAN", "program": "dft", "energy_above_hull_meV_per_atom": 711, "band_gap_eV": 2.97, "magnetic_order": "none"}, "notes_on_the_results": {"notes": ["The conduction bands are as low at the zone-boundary point k = (0, 0.5, 0), to within 0.01 eV.", "Spin–orbit coupling doesn't change the gap in r²SCAN on this structure, and so is taken not to change HSE06's."]}, "run_times": {"this_property": ["HSE06 single point with band energies (28 atoms, 36 k-points, bands at 7 k-points): 41 s on 16 vCPUs (AMD EPYC).", "r²SCAN+SOC single point with band energies (28 atoms, 36 k-points, with a search for the band edges over many further k-points): 17 s on 16 vCPUs (AMD EPYC).", "Together these used 15 vCPU-minutes.", "Of these, the runs added for a study of the band edges with spin–orbit coupling (methods run: r²SCAN+SOC) used 4.5 vCPU-minutes.", "A calculation may also rest on runs that weren't added for it."]}}